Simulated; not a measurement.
{"formula": "Al2GeO4F2", "space_group": "Pnma", "property": "point defect", "of": {"defect": "Si on Al's site"}, "method": {"name": "r²SCAN supercell at one k-point, searched from several starting structures in PBEsol, relaxed in VASP, given its energies by single points in our DFT code, corrected for its size, and set against HSE06's band edges", "program": "VASP 6.6.1 for the supercells' structures, with our DFT code for their energies, our DFT code for the band edges and the permittivity, and pydefect 0.10.1 for the correction", "known_error": "Twenty donors' levels were 0.15 eV from measured ones on average, but the seven deeper than 0.1 eV were 0.4 off and the worst 1.4; formation energies were 0.5 eV off for Schottky and Frenkel pairs, nearly all in halides, and a like calculation of neutral oxygen vacancies was 0.8 eV off. All those tests but the oxygen vacancies' had VASP's energies for the supercells, and not our DFT code's. The cells weren't relaxed again in our DFT code, which would usually change the energies only slightly."}, "notes": ["Charges from +1 to −1 were calculated, in a supercell of 72 atoms whose images lie 9.5 Å apart. There, at one mean-value k-point, away from Γ, VASP relaxed eleven defect structures with PBEsol, and then, with r²SCAN, the best at each charge that the defect held. A relaxation stops, often at its first step in the second functional, once it is predicted to gain under 4 meV more in the first or 8 meV in the second, and that gain is counted. One that runs out of steps may have up to 50 meV left. The size correction (after Kumagai and Oba) uses a static permittivity of 6.6 to 7.0 by axis.", "The remaining notes are on the crystal's structure and ground state.", "The gap in r²SCAN is typically 20 to 30% too narrow, by our tests."], "caution": "Some of these results are doubtful; see the notes after them.", "structure": {"cell": {"a": 8.988, "b": 8.529, "c": 4.758}, "sites": [["Al", "8d", 0.131, 0.082, 0.093], ["Ge", "4c", 0.4399, 0.25, 0.9003], ["O", "4c", 0.0345, 0.25, 0.2786], ["O", "4c", 0.2462, 0.25, 0.9563], ["O", "8d", 0.0088, 0.5838, 0.2063], ["F", "8d", 0.249, 0.5534, 0.8959]], "relaxed_in": "r²SCAN", "starting_structure": "a measured one from the Crystallography Open Database"}, "values": {"host_band_gap_eV": 6.47, "stable_charges": null, "transition_levels": [{"charges": "+1/0", "above_valence_band_eV": null, "below_conduction_band_eV": null}, {"charges": "0/-1", "above_valence_band_eV": null, "below_conduction_band_eV": null}], "formation_energy_with_fermi_level_at_valence_band_top_eV": {"+1": -2.45, "0": null, "-1": 9.09}, "formation_energy_with_fermi_level_in_mid_gap_eV": 0.78, "growth_for_these_energies": {"favours_the_defect": "most", "chemical_potentials_from_elements_at_0_K_eV": {"Si": -3.61, "Al": -4.59}, "in_equilibrium_with": ["elemental Ge", "solid AlF₃ from the Materials Project", "solid GeO₂ from the Materials Project", "solid SiO₂ from the Materials Project"]}, "unpaired_electrons": {"+1": 0, "0": 1, "-1": 0}}, "ground_state": {"method": "r²SCAN", "program": "our DFT code", "energy_above_hull_meV_per_atom": 0, "magnetic_order": "none"}, "notes_on_the_results": {"notes": ["Aligned by the mean electrostatic potential, HSE06's valence-band top lies 0.92 eV below r²SCAN's, and its conduction-band bottom 0.30 eV above r²SCAN's, whose gap is 5.25 eV with the supercell's settings. Unless it is said below, a deep level stays put while those edges move, so its depth changes by that edge's shift.", "The formation energies and levels are from single points in our DFT code with r²SCAN, at the same k-point, on the structures that VASP relaxed: the perfect cell's and the defect's at charges of +1 and −1, and also as the trapped electron distorts it. The elements' energies are our DFT code's too, as the chemical potentials are. The structures, the spins, the orbitals that decide which states count and the relaxation that follows a capture are VASP's. So are r²SCAN's own gap and band edges above.", "The charges' crossing (+1/−1) lies 5.77 eV above the valence-band top.", "At a charge of +1, it has 2 F at 1.75 Å and 4 O at 1.78 Å, where Al had 2 F at 1.82 Å and 4 O at 1.87 to 1.90 Å. At a charge of −1, it has 4 O at 1.69 to 1.80 Å and 2 F at 1.75 to 1.78 Å, where Al had 2 F at 1.82 Å and 4 O at 1.87 to 1.90 Å, and one O atom has moved 1.0 Å off its site. At a charge of 0 the defect has the localised electron. 38% of its orbital is on one Ge, with 50% in all on four O nearby. The Ge's 4 bonds to O, of 1.76 to 1.80 Å, lengthen by between 0.09 and 0.19 Å.", "The following capture's numbers are only for information, and aren't settled, since the energy of one of its two charges isn't. At a charge of 0 the defect can capture a hole from the valence-band top, which frees 5.26 eV. The atoms then move, by 2.3 amu^½ Å in mass-weighted distance, and give 1.95 eV to phonons, so the emission peaks at 3.31 eV. Of that relaxation, 0.43 eV is the correction for the cell's size, mostly for the ions' polarisation beyond it. The motion and its forces are only those within the cell. By the forces that set off that motion, the phonons' mean energy is 80 meV, and so the Huang–Rhys factor is 24. That makes the band 0.93 eV wide at half its height in the cold, and 0.97 eV at 300 K. The two states' parabolas cross 1.4 eV up, which is the classical barrier to capture without light. Any error in HSE06's gap passes into these energies.", "At a charge of −1 the extra electrons spread widely from each of the search's usual starting structures that settled in PBEsol, whose conduction band lies too low. So four distorted starting structures were relaxed again at a k-point where that band lies 0.81 eV higher. The lowest structure that kept those electrons localised was relaxed in r²SCAN at the usual k-point, and kept them there too.", "At a charge of 0 the electron is loosely trapped. In our tests such ones came out up to 1.1 eV deeper than in HSE06, so that charge's energy and levels aren't settled.", "These numbers aren't settled, and are only for information. The charges that came out stable are +1, 0 and −1. With the Fermi level at the valence-band top, the formation energy came out at 2.81 eV at a charge of 0. A localised carrier's energy is from an orbital of the distorted cell without it, and moves with its band edge from r²SCAN to HSE06. Counted from the valence-band top, the runs put the level (+1/0) at 5.26 eV and the level (0/−1) at 6.28 eV.", "F₂ and O₂ are taken as no richer than at 1000 K and 1 bar, and all else is at 0 K. With the Fermi level less than 2.45 eV above the valence-band top its energy is below zero, so it would form until it had pushed the Fermi level back.", "Only the nearest neighbours are listed, so longer bonds may be left out. HSE06 often makes so wide a gap too narrow, by a few tenths of an eV or, in the widest, by over 2 eV, so levels may lie further from one edge or both than is given, and one just inside the true gap may be missed. The edges' error also passes into the formation energies of charged states, and of those with a shallow or localised carrier."]}, "run_times": {"this_property": ["Our DFT code, r²SCAN single point (36 atoms, 24 k-points): 13 s on 4 vCPUs (AMD EPYC).", "Our DFT code, HSE06 single point (36 atoms, 16 k-points): 64 s on 16 vCPUs (AMD EPYC).", "Our DFT code, r²SCAN single point with band energies (36 atoms, 54 k-points, bands at 4 k-points): 11 s on 16 vCPUs (AMD EPYC).", "Our DFT code, r²SCAN DFPT Γ-point phonons, permittivity and Born charges with their ground state (36 atoms, 24 k-points, further k-points of its own for the field's response): 81 s on 16 vCPUs (AMD EPYC).", "pydefect, finite-size charge corrections, 19 runs: 2 to 5 s each on 4 vCPUs (AMD EPYC), summing to 46 s.", "Our DFT code, r²SCAN single point, 4 runs (72 atoms, 1 k-point): from 21 s (charged cell) to 50 s on 4 vCPUs (Intel Xeon), summing to 2.2 min.", "Our DFT code, r²SCAN single point with band energies (36 atoms, 54 k-points, bands at 12 k-points): 30 s on 4 vCPUs (Intel Xeon).", "Its runs, timed or not, include those on the perfect crystal, and any on an element, but not those behind its hull of competing phases."]}}